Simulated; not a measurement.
{"formula": "C7H8O", "space_group": "P2_1", "property": "refractive index and optical absorption", "method": {"name": "r²SCAN+rVV10 by independent particles, moved to HSE06's gap, without excitons, local fields, phonons or spin–orbit coupling", "program": "dft", "known_error": "In our tests on three crystals of molecules or rare-gas atoms the refractive index was 6 to 9% too high, partly because their relaxed cells are denser than the measured ones."}, "notes": ["Local fields, which are strong in a molecule or a molecular ion, would lower the index most along its bonds, and can halve the birefringence, though they hardly changed a carbonate's.", "The onsets rest on HSE06's gap, which is too narrow in such crystals, and leave out excitons, which lower a real edge and so take back much of that error, or reverse it. In our two tests, that gap lay 0.3 and 0.4 eV above the measured edge of absorption.", "Coordinates of k are in the reciprocal axes of the conventional cell.", "The remaining notes are on the crystal's structure and ground state.", "In a crystal of molecules, the gap in r²SCAN+rVV10 was typically 35 to 45% narrower than by G₀W₀ in our tests."], "caution": "The crystal's structure or ground state is in some doubt; see the notes after the results.", "values": {"refractive_index_at_long_wavelengths": 1.72, "electronic_permittivity": 2.96, "refractive_index_at_589_nm": 1.76, "refractive_index_at_589_nm_by_polarisation": {"along b": 1.7, "at 29° from a": 1.72, "at 29° from c": 1.85}, "birefringence_at_long_wavelengths": 0.134, "birefringence_at_589_nm": 0.146, "abbe_number": 27, "onset_of_direct_absorption_at_1_per_μm_eV": 5.33, "onset_above_band_gap_eV": 0.45, "onset_of_direct_absorption_at_10_per_μm_eV": 5.35, "direct_absorption_at_589_nm_per_μm": 0, "efficiency_of_an_ideal_solar_cell_0.5_μm_thick_by_direct_absorption_percent": 0.0}, "structure": {"cell": {"a": 5.534, "b": 4.714, "c": 10.824, "beta": 90.62}, "sites": [["C", "2a", 0.0553, 0, 0.1773], ["C", "2a", 0.0827, 0.7923, 0.6547], ["C", "2a", 0.0789, 0.0947, 0.2983], ["C", "2a", 0.1334, 0.6005, 0.8966], ["C", "2a", 0.2704, 0.8963, 0.7285], ["C", "2a", 0.2952, 0.7974, 0.8496], ["C", "2a", 0.4446, 0.1156, 0.6818], ["H", "2a", 0.0618, 0.8667, 0.5604], ["H", "2a", 0.1816, 0.8466, 0.1408], ["H", "2a", 0.1532, 0.5223, 0.9904], ["H", "2a", 0.2234, 0.016, 0.3571], ["H", "2a", 0.3997, 0.3221, 0.7217], ["H", "2a", 0.3721, 0.5601, 0.2869], ["H", "2a", 0.4434, 0.8747, 0.9072], ["H", "2a", 0.5088, 0.4718, 0.4868], ["O", "2a", 0.438, 0.1508, 0.5516]], "relaxed_in": "r²SCAN+rVV10", "starting_structure": "a measured one from the Crystallography Open Database"}, "ground_state": {"method": "r²SCAN+rVV10", "program": "dft", "energy_above_hull_meV_per_atom": 156, "magnetic_order": "none"}, "notes_on_the_results": {"notes": ["Every transition is moved up by 0.82 eV, which makes the least direct gap 5.33 eV, as in HSE06. The band gap in HSE06 is 4.88 eV, and without phonons nothing is absorbed between the two.", "The transition across r²SCAN+rVV10's least direct gap, at the zone-boundary point k = (0.5, 0, 0), is allowed: its Kane energy 2|p|²/m is 1.03 eV, as a mean over polarisations. Another strong transition lies only 0.12 eV higher, and isn't counted.", "Up to 12 eV, the mean ε₂, smoothed by 0.1 eV, has a peak of 6.9 at 6.2 eV.", "The remaining notes are on the crystal's structure and ground state.", "The crystal's relaxation moved far from the starting structure.", "Its volume ends 8% smaller than in the measured structure from which it began. The calculation leaves out thermal and zero-point expansion."]}, "run_times": {"this_property": ["HSE06 single point with band energies (32 atoms, 16 k-points, bands at 7 k-points): 20 s on 16 vCPUs (AMD EPYC).", "r²SCAN+rVV10 single point with independent-particle optics (32 atoms, 60 k-points, 30-point k-mesh for the optics, 115 bands, k·p interpolation between the k-points): 17 s on 16 vCPUs (AMD EPYC).", "r²SCAN+rVV10 single point with independent-particle optics (32 atoms, 60 k-points, 1 k-point for the optics, 51 empty bands): 17 s on 16 vCPUs (AMD EPYC).", "Together these used 14 vCPU-minutes."]}}